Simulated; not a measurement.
{"formula": "K3P6N11", "space_group": "P4_132", "property": "point defect", "of": {"defect": "interstitial K"}, "method": {"name": "DD-RSH-CAM supercell at one k-point, with the atoms held where r²SCAN left them after a search in PBEsol, and corrected for its size", "program": "VASP 6.6.1, with our DFT code for the band gap and the permittivities, and pydefect 0.10.1 for the correction"}, "notes": ["Charges from +1 to −1 were calculated, in a supercell of 80 atoms whose images lie 10.4 Å apart. There, at one mean-value k-point, away from Γ, VASP relaxed seven defect structures with PBEsol, and then, with r²SCAN, the best at each charge that the defect held. A relaxation stops, often at its first step in the second functional, once it is predicted to gain under 4 meV more in the first or 8 meV in the second, and that gain is counted. One that runs out of steps may have up to 50 meV left. The size correction (after Kumagai and Oba) uses a static permittivity of 8.5.", "Only its likeliest places were calculated, so a lower one may have been missed.", "The remaining notes are on the crystal's structure and ground state.", "The gap in r²SCAN is typically 20 to 30% too narrow, by our tests."], "caution": "Some of these results are doubtful; see the notes after them.", "structure": {"cell": {"a": 10.409}, "sites": [["K", "4a", 0.375, 0.375, 0.375], ["K", "8c", 0.7506, 0.7506, 0.7506], ["P", "24e", 0.0334, 0.8221, 0.5516], ["N", "8c", 0.2037, 0.2037, 0.2037], ["N", "12d", 0.125, 0.1976, 0.4476], ["N", "24e", 0.0139, 0.3556, 0.2791]], "relaxed_in": "r²SCAN", "starting_structure": "a calculated one from the Materials Project"}, "values": {"stable_charges": null, "transition_levels": null}, "ground_state": {"method": "r²SCAN", "program": "our DFT code", "energy_above_hull_meV_per_atom": 0, "magnetic_order": "none"}, "notes_on_the_results": {"notes": ["VASP then ran DD-RSH-CAM on three of the defect's structures and on the perfect cell, with the atoms held. Those are the states that were stable in r²SCAN or might become so, and the hybrid hasn't tested any other charge. The valence-band top is the perfect cell's highest level, moved by r²SCAN's step from its k-point to the true top, and the gap of 6.9 eV is DD-RSH-CAM's by our DFT code. DD-RSH-CAM's share of exact exchange falls from 100% at short range to 31% at long range, which is the inverse of the crystal's electronic permittivity, and is half way between at 0.4 Å.", "Its levels in DD-RSH-CAM aren't settled, since at a charge of −1 a carrier has a wide orbital, which in so small a cell gains up to 0.5 eV too much by exchange with itself.", "Counting from the valence-band top, the study from r²SCAN's energies, in HSE06's gap of 5.4 eV, has (+1/0) at 4.96 eV. That puts (+1/0) 0.44 eV below HSE06's conduction-band bottom.", "These further numbers aren't settled. By DD-RSH-CAM's own states, at +1, 0 and −1, (+1/0) lies 0.87 eV below the conduction-band bottom, and (0/−1) lies 0.14 eV below the conduction-band bottom. The energy of so spread an electron depends on the cell. At its one k-point, the perfect crystal's lowest empty level lies 0.33 eV above the conduction-band bottom, and the electron gains up to 0.52 eV by exchange with itself."], "on_the_method": {"known_error": "This sort of defect wasn't checked systematically, but donors' levels deeper than 0.1 eV were 0.4 eV from measured ones on average, and anion vacancies' 0.2 eV."}}, "run_times": {"this_property": ["Our DFT code, r²SCAN DFPT permittivity and Born charges with their ground state (80 atoms, 3×3×3 k-mesh, further k-points of its own for the field's response): 56 s on 16 vCPUs (AMD EPYC).", "Our DFT code, RPA@r²SCAN dielectric matrix at one q-point with its ground state (80 atoms, 1 k-point, 4,705 empty bands, 100 eV screening cutoff): 27 min on 16 vCPUs (Intel Xeon).", "Our DFT code, DD-RSH-CAM single point (80 atoms, 4 k-points): 2.5 min on 32 vCPUs (AMD EPYC).", "Our DFT code, r²SCAN single point (80 atoms, 3×3×3 k-mesh): 14 s on 16 vCPUs (Intel Xeon).", "Our DFT code, HSE06 single point (80 atoms, 4 k-points): 1.7 min on 32 vCPUs (Intel Xeon).", "Our DFT code, r²SCAN single point with band energies (80 atoms, 3×3×3 k-mesh, bands at 4 k-points): 13 s on 16 vCPUs (AMD EPYC).", "Our DFT code, r²SCAN DFPT Γ-point phonons, permittivity and Born charges with their ground state (80 atoms, 3×3×3 k-mesh, further k-points of its own for the field's response): 4.7 min on 16 vCPUs (AMD EPYC).", "pydefect, finite-size charge corrections, 9 runs: 2 to 4 s each on 4 vCPUs, summing to 24 s.", "Its runs, timed or not, include those on the perfect crystal, and the semilocal search for the defect's structures."]}}